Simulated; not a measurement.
{"formula": "BaCuF4", "space_group": "Cmc2_1", "property": "pair of antisites", "of": {"defect": "Ba and Cu on each other's sites", "charge": 0}, "method": {"name": "r²SCAN supercell, relaxed in a fixed cell", "program": "dft", "known_error": "It wasn't checked against measurement; in our tests larger cells changed it by up to 0.52 eV, and may change it by more where the two atoms aren't neighbours or leave their sites."}, "notes": ["Only the neutral defect was calculated, though in a crystal with a gap a charged one may cost less.", "The remaining notes are on the crystal's structure and ground state.", "r²SCAN can choose the wrong magnetic order, or give one to a crystal that really has none."], "caution": "The crystal's structure or ground state is in some doubt; see the notes after the results.", "structure": {"cell": {"a": 4.536, "b": 13.861, "c": 5.481}, "sites": [["Ba", "4a", 0, 0.1339, 0], ["Cu", "4a", 0, 0.4057, 0.0227], ["F", "4a", 0, 0.0717, 0.5181], ["F", "4a", 0, 0.3009, 0.2407], ["F", "4a", 0, 0.3238, 0.7494], ["F", "4a", 0, 0.4817, 0.3193]], "relaxed_in": "r²SCAN", "starting_structure": "a measured one from the Crystallography Open Database"}, "values": {"energy_to_exchange_two_nearby_atoms_eV": null}, "ground_state": {"method": "r²SCAN", "program": "dft", "energy_above_hull_meV_per_atom": 0, "magnetic_order": "antiferromagnetic"}, "notes_on_the_results": {"notes": ["Its energy isn't settled. Of the 40 atoms over 5.1 Å away, it moves 3 by more than the 0.5 Å that is allowed. The largest such move is F's 0.78 Å, so the supercell may be too small for it, or the crystal unstable. In a supercell of 96 atoms that repeats every 11.0 Å, the calculation gave 2.41 eV for the exchange of Ba–Cu (3.70 Å). A lone swap's energy in this crystal may be very different, so nothing here counts as a value. A learned potential (PET-OMat) gave DFT its first guess. Ba–Cu (3.51 Å) doesn't count, since on relaxing one of the two atoms goes back to its own site.", "The remaining notes are on the crystal's structure and ground state.", "Learned potentials relaxed some other structures of this formula and put them higher, and DFT didn't calculate them, so one may still be lower.", "Without a U, the gap in r²SCAN of a compound with moments on an open d shell can be several times too narrow."]}, "run_times": {"this_property": ["The learned potential PET-OMat, relaxations of a supercell with an antisite pair (96 atoms, 4 defect positions): 3.6 min on 16 vCPUs (AMD EPYC).", "r²SCAN relaxation in a fixed cell, 8 runs (96 atoms, 4 k-points, spin-polarised): from 44 s (4 steps) to 4.1 min (23 steps) on 16 vCPUs (AMD EPYC), summing to 14 min.", "r²SCAN single point, 7 runs (spin-polarised): from 13 s (24 atoms, 48 k-points) to 2.1 min (96 atoms, 12 k-points) on 16 vCPUs, summing to 6.3 min.", "r²SCAN single point (24 atoms, 16 k-points, spin-polarised): 20 s on 4 vCPUs (AMD EPYC).", "Together these used 6.4 vCPU-hours.", "Its runs, timed or not, include those on the perfect crystal."]}}